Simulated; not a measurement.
{"formula": "NdPdGe2", "space_group": "Cmcm", "property": "relaxed structure and formation energy", "method": {"name": "r²SCAN", "program": "our DFT code", "known_error": "On compounds of trivalent lanthanides with 4f in the core in our tests, it missed measured volumes by 1.5% and five formation enthalpies by 0.1 eV per atom on average. Its competing phases and elements may have used one too. Put on one zero, their energies agreed within 0.13 meV per atom in nine of ten, but about one magnetic run in fifty ended in another state."}, "notes": ["A learned potential took the relaxation's first steps, and DFT finished it. No distortion of lower symmetry was looked for, except any that an order of spins or orbitals brings, so the crystal may be unstable against one.", "The hull is built from a list of measured and predicted phases of these elements, in the same method. Most of those were relaxed by a learned potential and then loosely by DFT, which in a few left the potential's cell as it was.", "The states at the Fermi level are averaged over about 0.1 eV.", "A label such as Ge1 counts that element's sites, in the structure's order.", "Nd is calculated as trivalent, with its 4f electrons held in the core, so their moment and levels are left out. Its PAW file is pslibrary's, regenerated with an added f projector that was set by agreement with VASP.", "Holding 4f in the core leaves false steps in formation energy from one lanthanide to the next. The energy above the hull mostly cancels these steps. A frozen 4f shell overstates the lanthanides' contraction. In our r²SCAN tests against measured cells, insulators' volumes were typically 2% too large with Pr or Nd and 1 to 2% too small with Dy to Tm, against 0.5% too large with Y, La or Lu."], "structure": {"cell": {"a": 4.3, "b": 17.311, "c": 4.395}, "sites": [["Nd", "4c", 0, 0.1073, 0.25], ["Pd", "4c", 0, 0.3236, 0.25], ["Ge", "4c", 0, 0.4644, 0.25], ["Ge", "4c", 0, 0.7481, 0.25]], "relaxed_in": "r²SCAN", "before_relaxation": {"source": "a calculated one from the Materials Project", "space_group": "Cmcm", "cell": {"a": 4.308, "b": 17.299, "c": 4.39}, "sites": [["Nd", "4c", 0, 0.1071, 0.25], ["Pd", "4c", 0, 0.3234, 0.25], ["Ge", "4c", 0, 0.4644, 0.25], ["Ge", "4c", 0, 0.7483, 0.25]]}}, "values": {"formation_energy_eV_per_atom": -0.832, "energy_above_hull_meV_per_atom": 6, "band_gap_eV": 0.0, "states_at_fermi_level_per_eV_per_atom": 0.33, "unenhanced_sommerfeld_coefficient_mJ_per_K2_per_mol_of_atoms": 0.78, "density_g_per_cm3": 8.04, "volume_Å3_per_atom": 20.44, "magnetic_order_without_4f_moments": "none", "dimensions_of_bonding": 3, "is_polar": false, "nearest_neighbours_Å": {"Pd–Ge": 2.44, "Nd–Ge": 3.25}, "neighbours": {"Nd": "10 Ge at 3.25 to 3.33 Å and 4 Pd at 3.30 Å", "Pd": "5 Ge (1 at 2.44 and 4 at 2.52 Å) and 4 Nd at 3.30 Å", "Ge1": "1 Pd at 2.44 Å, 2 Ge at 2.52 Å and 6 Nd (2 at 3.28 and 4 at 3.32 Å)", "Ge2": "4 Pd at 2.52 Å, 4 Ge at 3.07 Å and 4 Nd (2 at 3.25 and 2 at 3.33 Å)"}, "shortest_distances_of_other_pairs_Å": {"Pd–Pd": 3.99}, "lowest_mixture_of_other_formulas": [{"formula": "Nd2Pd3Ge5", "space_group": "Ibam", "share_of_atoms": 0.625, "formation_energy_eV_per_atom": -0.778, "structure_is_by_analogy": true}, {"formula": "Nd2PdGe3", "space_group": "Fmmm", "share_of_atoms": 0.375, "formation_energy_eV_per_atom": -0.941, "structure_is_from": "Alexandria"}], "energy_above_that_mixture_meV_per_atom": 6}, "notes_on_the_results": {"notes": ["The formation energy is relative to double hcp Nd, fcc Pd (ferromagnetic in r²SCAN, unlike the real metal; the moments lower it by about 10 meV per atom) and diamond Ge.", "Another structure of this formula, one built by analogy with a form of NdPtGe₂, in space group Immm, lies 1 meV per atom below the crystal, which counts as a tie, and has nearly the same volume.", "The relaxed crystal is itself among the listed phases, one from the Materials Project, and the Materials Project or the COD lists a sample in its space group.", "No lower state came from starting with parallel or opposed spins."]}, "run_times": {"relaxation_and_ground_state": ["The learned potential PET-OMat, first guess at the structure, which DFT may not use (8 atoms): 7 s on 4 vCPUs (Intel Xeon).", "Our DFT code, r²SCAN single point, 9 runs (8 atoms): from 14 s (288 k-points, light settings) to 34 s (540 k-points) on 4 vCPUs (AMD EPYC), summing to 3.1 min.", "Our DFT code, r²SCAN single point, 4 runs (16 atoms, spin-polarised, light settings): from 14 s (100 k-points) to 20 s (144 k-points) on 16 vCPUs (AMD EPYC), summing to 63 s.", "Our DFT code, r²SCAN relaxation (8 atoms, 280 k-points, 4 steps): 10 s on 16 vCPUs (AMD EPYC).", "Our DFT code, r²SCAN single point with band energies (8 atoms, 270 k-points, bands at 238 k-points): 19 s on 16 vCPUs (AMD EPYC).", "Together these used 37 vCPU-minutes."]}}